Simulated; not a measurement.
{"formula": "Ba3AgNb2O9", "space_group": "C2/m", "property": "effective masses", "method": {"name": "r²SCAN without spin–orbit coupling or phonons, as the bare bands' conductivity masses, averaged over each edge's carriers at 300 K", "program": "The DFT code and BoltzTraP2 26.3.1", "known_error": "We have no test on magnets, whose masses depend strongly on the functional."}, "notes": ["A carrier's mass is the harmonic mean over directions.", "The distance to the next band is the least at one k-point, among the states within 0.1 eV of the edge.", "The masses are averaged over magnetic domains.", "The moments are held in their order, which a real crystal may have lost at 300 K. Another order, even of nearly the same energy, can halve or double a heavy mass.", "Values are capped at 50 mₑ. A heavier mass is only rough, and the interpolation's noise can make it far too light.", "The remaining notes are on the crystal's structure and ground state.", "r²SCAN can choose the wrong magnetic order, or give one to a crystal that really has none."], "caution": "Some of these results are doubtful; see the notes after them.", "structure": {"cell": {"a": 10.348, "b": 5.785, "c": 7.293, "beta": 93.5}, "sites": [["Ag", "2a", 0, 0, 0], ["Ba", "2c", 0, 0, 0.5], ["Ba", "4i", 0.3318, 0, 0.1657], ["Nb", "4i", 0.3383, 0, 0.6694], ["O", "2d", 0, 0.5, 0.5], ["O", "4f", 0.25, 0.25, 0.5], ["O", "4i", 0.1952, 0, 0.8164], ["O", "8j", 0.0743, 0.2591, 0.1888]], "relaxed_in": "r²SCAN", "starting_structure": "a calculated one from the Alexandria database"}, "values": {"electron_mass_mₑ": 1.7, "electron_masses_by_direction_mₑ": {"at 21° from [101]": 1.1, "along b": 1.1, "along [10−1]": "over 50"}, "electron_density_of_states_mass_mₑ": 4.7, "effective_density_of_conduction_states_at_300_K_per_cm3": 2.5e+20, "distance_to_the_next_conduction_band_of_its_spin_eV": 2.02, "hole_mass_mₑ": 1.5, "hole_masses_by_direction_mₑ": {"at 21° from [101]": 0.93, "along b": 1.1, "along [10−1]": 20}, "hole_density_of_states_mass_mₑ": 4.3, "effective_density_of_valence_states_at_300_K_per_cm3": 2.2e+20, "distance_to_the_next_valence_band_of_its_spin_eV": 0.12}, "ground_state": {"method": "r²SCAN", "program": "dft", "energy_above_hull_meV_per_atom": 24, "magnetic_order": "antiferromagnetic"}, "notes_on_the_results": {"notes": ["Electrons: 1.12 mₑ at 21° from [101], 1.13 along b and 56 along [10−1], with a harmonic mean of 1.67. Their density-of-states mass, with all bands and valleys, is 4.65 mₑ. At the edge's own wavevector, the next band of its spin lies 2.26 eV higher. Among the states within 0.1 eV of the edge, that vertical distance falls to about 2.02 eV.", "The gap of these bands, 0.72 eV, is well under HSE06's, 2.07, so their edges may be other states than the real ones, or have other shapes.", "The magnetic cell is twice as large as the crystal's primitive cell. That folds the bands, so the next band can be the same one, brought from another wavevector.", "The remaining notes are on the crystal's structure and ground state.", "The crystal's relaxation began in space group P-3m1 with 15 atoms in the primitive cell, and didn't keep that symmetry.", "Without a U, the gap in r²SCAN of a compound with moments on an open d shell can be several times too narrow."]}, "run_times": {"this_property": ["r²SCAN single point with band energies, 6 runs (30 atoms, 96 k-points, spin-polarised): from 51 s (bands at 2 k-points) to 2.8 min (bands at 320 k-points) on 16 vCPUs (AMD EPYC), summing to 12 min.", "BoltzTraP2, band interpolation and Boltzmann transport (30 atoms, 8 bands, 593 irreducible k-points): 9 s on 4 vCPUs (AMD EPYC).", "Together these used 3.3 vCPU-hours."]}}